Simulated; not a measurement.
{"formula": "La3Co4P4", "space_group": "Immm", "property": "magnetic ground state among collinear orders", "method": {"name": "r²SCAN", "program": "dft", "known_error": "On metals of V to Ni other than oxides and halides in our tests, it told rightly whether a magnet has a net moment or is an antiferromagnet in 82 of 96, made strong magnets' net moments 14% too large on average, and gave moments to 13 of 22 that have no magnetic order. Its competing phases and elements may have used any of our builds. Put on one zero, their energies agreed within 0.13 meV per atom in nine of ten, but about one magnetic run in fifty ended in another state."}, "notes": ["The moments are spins alone, and a site's is that within a sphere whose radius is about 0.4 of its atom's shortest bond.", "A label such as Co1 counts that element's sites, in the structure's order.", "r²SCAN puts the magnetic metals Cr, Fe and Co too low in energy beside many of their compounds, so one that has been made can seem unstable, most of all where that element is among its competing phases.", "Plain r²SCAN's moments in the antiferromagnetic metals that we tested were about right where the measured ones are large, but 1 to 2 μB too high where those are about 2 μB or less. Plain r²SCAN also gives moments, small or large, to many metals that have no magnetic order."], "caution": "Some of these results are doubtful; see the notes after them.", "structure": {"cell": {"a": 3.975, "b": 4.093, "c": 23.142}, "sites": [["La", "2a", 0, 0, 0], ["La", "4j", 0.5, 0, 0.1497], ["Co", "4i", 0, 0, 0.2488], ["Co", "4j", 0.5, 0, 0.4014], ["P", "4i", 0, 0, 0.4447], ["P", "4j", 0.5, 0, 0.3003]], "relaxed_in": "r²SCAN", "starting_structure": "a calculated one from the Open Quantum Materials Database"}, "values": {"magnetic_order": "antiferromagnetic", "kind_of_order_is_decided_in_this_method": false, "net_moment_μB_per_formula_unit": 0.0, "list_of_orders": [{"order": "the ground state's order (spins opposed in none of the Co1–Co1 pairs at 2.85 Å, none of the Co2–Co2 pairs at 3.97 Å, all of the Co1–Co2 pairs at 4.03 Å and all of the Co2–Co2 pairs at 4.56 Å)", "energy_meV_per_magnetic_atom": -0.8}, {"order": "spins opposed in none of the Co1–Co1 pairs at 2.85 Å, none of the Co2–Co2 pairs at 3.97 Å, all of the Co1–Co2 pairs at 4.03 Å and none of the Co2–Co2 pairs at 4.56 Å", "energy_meV_per_magnetic_atom": 0}, {"order": "spins opposed in half of the Co1–Co1 pairs at 2.85 Å (1.0 μB on only half of the Co)", "energy_meV_per_magnetic_atom": 30}, {"order": "spins opposed in all of the Co1–Co1 pairs at 2.85 Å, none of the Co2–Co2 pairs at 3.97 Å, all of the Co1–Co2 pairs at 4.03 Å and none of the Co2–Co2 pairs at 4.56 Å (0.3 to 0.8 μB on Co)", "energy_meV_per_magnetic_atom": 67}]}, "ground_state": {"method": "r²SCAN", "program": "dft", "energy_above_hull_meV_per_atom": 147}, "notes_on_the_results": {"notes": ["By their coarse meshes of k-points, the list's energies can be several meV off.", "The magnetic order is undecided, since the lowest states are too close to rank with confidence. One of them has a net moment of 1.0 μB per formula unit, and the values are for another. Spins are parallel out to 3.97 Å, and opposed in all of the Co1–Co2 pairs at 4.03 Å and in all at 4.05 Å. The spins form alternating (001) layers, 3.5 to 4.6 Å apart.", "This is the lowest state found from 20 collinear starts. The list's distances and energies, per Co, are from rougher runs with fewer k-points, on the structure relaxed from parallel spins. With the full k-points, and relaxed only where that promised a gain, this state lies 1.0 meV per Co below the state that parallel spins led to. Relaxing this order promised next to no gain, so its structure is the one to which the parallel start relaxed. Some spins of a parallel start turned over by themselves, so there is no relaxed parallel state to compare with. The list leaves out further states, from +40 up."]}}